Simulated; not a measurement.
{"molecule": "YPhCl2", "what": "How dichloro(phenyl)yttrium ionises, takes up an electron and breaks into ions, in the gas", "formula": "C6H5Cl2Y", "ligands": {"Ph": "phenyl"}, "about": "Each species is calculated as one molecule in vacuum, in its lowest form found. Molecules are chosen to fill series, and some have never been made.", "note": "YPhCl2 has 1 further Y–C contact at a bonding distance (2.65 Å) and 1 further Y–H contact at a bonding distance (2.36 Å).", "series": ["The ions of MPhCl2, in the gas", "The ions of YCl2X, in the gas", "Ions by the loss of Ph from MPhCl2, in the gas", "Ions by the loss of X from YCl2X, in the gas", "Ions by the loss of Cl from MPhCl2, in the gas", "Ions by the loss of Cl from YCl2X, in the gas"], "method": {"program": "PySCF 2.15.1, with density fitting. Our own code converges most of its orbitals, by direct minimisation, moves the atoms, and does some of its sums in a faster order.", "structures": "Relaxed in ωB97X-D3(BJ) and def2-TZVP (def2-SVP on C and H past 12 atoms), with core potentials beyond Kr, and with diffuse s and p functions for an anion. Differences of its forces gave the harmonic vibrations. Hirshfeld's charges and spins rest on spherical, spin-restricted Hartree–Fock atoms in their ground configurations, with fractional fillings.", "search": "A neutral's shapes, conformers and spins were searched with the learned potential OrbMol-v2, and then with DFT. Each ion was relaxed in its likely spins, first in def2-SVP, from the neutral's structure, from forms that the potential proposed and, with up to 8 atoms, from stretched and bent ones. It's the lowest form that any start reached, even if its bonds changed. Other isomers weren't searched for, and may lie lower.", "energies": "Differences of single points on those structures, with all electrons and scalar relativity (X2C), in x2c-TZVPPall with diffuse s, p and d functions (on H, x2c-TZVPall with a diffuse s). Each electronic state is the lowest found in ωB97X-D3(BJ), and the other methods start from it. Open shells are unrestricted, and so is a singlet where that was found to lower it. The main method is ωB97M-V, whose VV10 term is added after convergence, and B2GP-PLYP is a double hybrid. Each species has the spin that is lowest in ωB97M-V, unless all three other functionals put another lower. PBE0, and r²SCAN more so, tend to spread a hole or an extra electron too widely, which makes such ions too stable. An anion counts only if it holds its electron, in ωB97M-V and at its own structure, since the energy of one that doesn't depends on the basis.", "CCSD(T)": "On BHandHLYP's determinant of the same state, in x2c-QZVPPall with diffuse s to f functions (on H, x2c-TZVPPall with diffuse s and p). The empty orbitals are cut to the natural ones with fillings over about 10⁻⁴, and MP2 adds the rest. The valence is correlated, with the outer core of groups 1 to 12 and the filled d shell of groups 13 and 14. It isn't extrapolated to a complete basis.", "shared_terms": "Every method's value includes the same spin–orbit shift, from two-component X2C with Boettger's screening, in a split-valence basis, with 30% exact and 70% non-collinear Slater exchange, whose spin part is scaled where a transition metal's spin would otherwise change. In tests that scaling itself lowered a state by up to 0.14 eV (2% of an ionisation energy), and which states had it isn't recorded. The shift can also miss much of a degenerate level's lowering, which matters most in small radicals of heavy metals. Adiabatic values and thresholds are for 0 K, with the same unscaled zero-point energies. Vertical ones have none. An affinity is positive where the anion lies below the neutral.", "neutrals_whose_search_was_refined_in_PBE0-D3(BJ)_in_dft": ["YPhCl2", "YCl2", "Ph"]}, "checks_against_measurements": ["On 24 measured vertical ionisation energies of transition metals' compounds (d⁰ and d¹⁰ halides and oxides, metallocenes and two carbonyls), ωB97M-V is off by a mean of 0.22 eV (2.3%), which passes the limit of 5% that was set beforehand, as do its trends. It had no case like this one, so this counts as unchecked.", "On 23 measured adiabatic ionisation energies of transition metals' compounds (small oxides, carbonyls, Cp compounds and three monofluorides), ωB97M-V is off by a mean of 0.22 eV (2.9%), which passes the limit of 5% that was set beforehand, as do its trends. It had no case like this one, so this counts as unchecked.", "On 36 measured adiabatic electron affinities of transition metals' compounds (mostly oxides and carbonyls, with only two halides), ωB97M-V is off by a mean of 0.20 eV (9.8%), which passes the limit of 12% that was set beforehand, as do its trends. It had no case like this one, so this counts as unchecked.", "On 14 measured vertical detachment energies (two thirds of them of metal halides' closed-shell anions), ωB97M-V is off by a mean of 0.13 eV (2.7%), but that is too few to judge. It gave no value for 1 more. Its mean signed error is -2.0%, and its largest is 0.22 eV. Its differences between related molecules are 17% off, and 5 of the 5 that are clearly not zero have the right sign. The other methods' mean errors are PBE0-D3(BJ) 11.1% on 14, r²SCAN-D4 15.0% on 14, B2GP-PLYP-D3(BJ) 5.4% on 14, CCSD(T) 1.2% on 14.", "On 16 measured thresholds of dissociative ionisation (of halomethanes, three hydrides and three carbonyls), ωB97M-V is off by a mean of 0.25 eV (2.1%), which passes the limit of 3% that was set beforehand, as do its trends. It had no case like this one, so this counts as unchecked.", "Vertical affinities and the other thresholds have no check of their own."], "check_of_the_search": "120 of these molecules, of up to 25 atoms, were drawn at random and calculated again from other starts, with twice the search. Of 63 main-group ones, 59 kept their ionisation energies and adiabatic affinity within 0.05 eV (about 0.5% of an ionisation energy), and in 1 a value changed by over 0.2 eV or only one search found the ion. Of 57 with a transition metal, 54 kept their ionisation energies and adiabatic affinity within 0.05 eV (about 0.5% of an ionisation energy), and in none a value changed by over 0.2 eV or only one search found the ion.", "check_in_a_second_code": "Psi4 1.11 repeated ωB97M-V's single points for 56 small molecules drawn at random, from its own first guess and with no search for the electronic state. Of 99 adiabatic ionisation energies and affinities, 88 agree within 0.02 eV (about 0.2% of an ionisation energy, or 1% of an affinity), and 9 differ by over 0.1 eV. In 8 of those Psi4's total energies are the higher, as they would be if it stopped in a higher state. The median difference is 0.3 meV. ", "ionisation": {"vertical_ionisation_energy": {"eV": {"ωB97M-V": 9.34, "PBE0-D3(BJ)": 9.1, "r²SCAN-D4": 8.9, "B2GP-PLYP-D3(BJ)": 9.27, "CCSD(T)": 9.3}, "agreement": "They agree on its sign, and span 0.44 eV (5% of ωB97M-V's).", "of_which_eV": {"spin–orbit": 0.0}}, "adiabatic_ionisation_energy": {"the_ion_is": "rearranged", "eV": {"ωB97M-V": 7.77, "PBE0-D3(BJ)": 7.7, "r²SCAN-D4": 7.6, "B2GP-PLYP-D3(BJ)": 7.75, "CCSD(T)": 7.81}, "agreement": "They agree on its sign, and span 0.21 eV (3% of ωB97M-V's).", "of_which_eV": {"zero-point": 0.01, "spin–orbit": 0.0}}, "the_ion's_relaxation_from_the_neutral's_structure_in_ωB97M-V_eV": -1.58, "the_orbital_that_is_emptied_in_ωB97M-V": {"percent_on": {"C 2p": 68, "C 2s": 9, "Y 4d": 9, "H 1s": 4, "beyond the free atoms' filled and partly filled shells": 4}, "rms_radius_Å": 1.6, "without_that_electron_it_is_a": "doublet"}, "notes": ["YPhCl2⁺ has 1 stretched or broken Y–H bond (3.49 Å) and 3 new Y–C contacts at a bonding distance (2.77, 2.80 Å).", "A spectrum is unlikely to show the adiabatic value, since that form is so unlike the neutral, and a barrier may lie between them."]}, "attachment": {"vertical_electron_affinity": {"eV": {"ωB97M-V": 0.84, "PBE0-D3(BJ)": 1.0, "r²SCAN-D4": 1.04, "B2GP-PLYP-D3(BJ)": 0.93, "CCSD(T)": 0.94}, "agreement": "They agree on its sign, and span 0.20 eV (24% of ωB97M-V's).", "of_which_eV": {"spin–orbit": 0.0}}, "adiabatic_electron_affinity": {"the_ion_is": "rearranged", "eV": {"ωB97M-V": 1.17, "PBE0-D3(BJ)": 1.29, "r²SCAN-D4": 1.29, "B2GP-PLYP-D3(BJ)": 1.26, "CCSD(T)": 1.31}, "agreement": "They agree on its sign, and span 0.14 eV (12% of ωB97M-V's).", "of_which_eV": {"zero-point": 0.02, "spin–orbit": 0.0}}, "anion's_vertical_detachment_energy": {"the_ion_is": "rearranged", "eV": {"ωB97M-V": 1.39, "PBE0-D3(BJ)": 1.49, "r²SCAN-D4": 1.49, "B2GP-PLYP-D3(BJ)": 1.46, "CCSD(T)": 1.51}, "agreement": "They agree on its sign, and span 0.12 eV (9% of ωB97M-V's).", "of_which_eV": {"spin–orbit": 0.0}}, "the_ion's_relaxation_from_the_neutral's_structure_in_ωB97M-V_eV": -0.31, "the_extra_electron's_orbital_in_the_relaxed_anion_in_ωB97M-V": {"percent_on": {"Y 5s": 42, "Y 4d": 33, "beyond the free atoms' filled and partly filled shells": 22}, "rms_radius_Å": 2.2, "without_that_electron_it_is_a": "singlet"}, "notes": ["YPhCl2⁻ has 1 stretched or broken Y–H bond (3.39 Å).", "A spectrum is unlikely to show the adiabatic value, since that form is so unlike the neutral, and a barrier may lie between them.", "In the search's def2-SVP, the lowest form with the neutral's bonds is a doublet 0.1 eV higher, which may not be a minimum."]}, "breaking": {"a_threshold_is": "The least energy that an electron has to bring, for two parts at rest in their lowest forms. An ion can appear later than that, since no barrier or rate of breaking is calculated, and attachment happens only at the molecule's resonances, which aren't calculated either. A negative threshold means that the step gives out energy. To break a bond into neutrals or an ion pair, an electron usually has to excite the molecule first, which can take several eV more than the energy given. Only the breaks that are listed were calculated, and another, such as one within a ligand or the loss of H2 or HX, may need less.", "breaks": [{"parts": [{"species": "YCl2", "name": "yttrium dichloride", "spins": {"YCl2": "doublet", "YCl2⁺": "singlet", "YCl2⁻": "singlet"}, "in_ωB97M-V_eV": {"adiabatic ionisation energy": 6.56, "adiabatic electron affinity": 1.59}}, {"species": "Ph", "name": "phenyl radical", "spins": {"Ph": "doublet", "Ph⁺": "singlet", "Ph⁻": "singlet"}, "in_ωB97M-V_eV": {"adiabatic ionisation energy": 8.08, "adiabatic electron affinity": 1.12}}], "thresholds": [{"bond dissociation energy at 0 K": "YPhCl2 → YCl2 + Ph", "eV": {"ωB97M-V": 3.51, "PBE0-D3(BJ)": 3.32, "r²SCAN-D4": 3.26, "B2GP-PLYP-D3(BJ)": 3.46, "CCSD(T)": 3.52}, "agreement": "They agree on its sign, and span 0.26 eV (7% of ωB97M-V's).", "of_which_eV": {"zero-point": -0.06, "spin–orbit": 0.0}}, {"dissociative ionisation": "e⁻ + YPhCl2 → YCl2⁺ + Ph + 2 e⁻", "eV": {"ωB97M-V": 10.07, "PBE0-D3(BJ)": 9.9, "r²SCAN-D4": 9.78, "B2GP-PLYP-D3(BJ)": 10.09, "CCSD(T)": 10.16}, "agreement": "They agree on its sign, and span 0.38 eV (4% of ωB97M-V's).", "of_which_eV": {"zero-point": -0.05, "spin–orbit": 0.0}, "dissociation_energy_of_YPhCl2⁺_into_these_in_ωB97M-V_eV": 2.3}, {"dissociative ionisation": "e⁻ + YPhCl2 → YCl2 + Ph⁺ + 2 e⁻", "eV": {"ωB97M-V": 11.58, "PBE0-D3(BJ)": 11.57, "r²SCAN-D4": 11.5, "B2GP-PLYP-D3(BJ)": 11.63, "CCSD(T)": 11.76}, "agreement": "They agree on its sign, and span 0.26 eV (2% of ωB97M-V's).", "of_which_eV": {"zero-point": -0.12, "spin–orbit": 0.0}, "dissociation_energy_of_YPhCl2⁺_into_these_in_ωB97M-V_eV": 3.82}, {"dissociative attachment": "e⁻ + YPhCl2 → YCl2⁻ + Ph", "eV": {"ωB97M-V": 1.91, "PBE0-D3(BJ)": 1.96, "r²SCAN-D4": 2.07, "B2GP-PLYP-D3(BJ)": 1.94, "CCSD(T)": 1.88}, "agreement": "They agree on its sign, and span 0.19 eV (10% of ωB97M-V's).", "of_which_eV": {"zero-point": -0.07, "spin–orbit": 0.0}, "dissociation_energy_of_YPhCl2⁻_into_these_in_ωB97M-V_eV": 3.09}, {"dissociative attachment": "e⁻ + YPhCl2 → YCl2 + Ph⁻", "eV": {"ωB97M-V": 2.38, "PBE0-D3(BJ)": 2.41, "r²SCAN-D4": 2.4, "B2GP-PLYP-D3(BJ)": 2.4, "CCSD(T)": 2.4}, "agreement": "They agree on its sign, and span 0.03 eV (1% of ωB97M-V's).", "of_which_eV": {"zero-point": -0.12, "spin–orbit": 0.0}, "dissociation_energy_of_YPhCl2⁻_into_these_in_ωB97M-V_eV": 3.56}, {"ion pair": "e⁻ + YPhCl2 → YCl2⁺ + Ph⁻ + e⁻", "eV": {"ωB97M-V": 8.94, "PBE0-D3(BJ)": 8.98, "r²SCAN-D4": 8.92, "B2GP-PLYP-D3(BJ)": 9.03, "CCSD(T)": 9.04}, "agreement": "They agree on its sign, and span 0.12 eV (1% of ωB97M-V's).", "of_which_eV": {"zero-point": -0.11, "spin–orbit": 0.0}}]}, {"parts": [{"species": "YPhCl", "name": "chloro(phenyl)yttrium", "spins": {"YPhCl": "doublet", "YPhCl⁺": "singlet", "YPhCl⁻": "singlet"}, "in_ωB97M-V_eV": {"adiabatic ionisation energy": 5.78, "adiabatic electron affinity, to YPhCl⁻ (rearranged)": 1.19}, "notes": ["YPhCl has 1 further Y–C contact at a bonding distance (2.74 Å) and 1 further Y–H contact at a bonding distance (2.49 Å).", "YPhCl⁻ has 1 stretched or broken Y–H bond (3.49 Å).", "In the search's def2-SVP, the lowest form with the neutral's bonds is a triplet 0.8 eV higher, which may not be a minimum."]}, {"species": "Cl", "name": "chlorine atom", "spins": {"Cl": "doublet", "Cl⁺": "triplet", "Cl⁻": "singlet"}, "in_ωB97M-V_eV": {"adiabatic ionisation energy": 12.99, "adiabatic electron affinity": 3.59}}], "thresholds": [{"bond dissociation energy at 0 K": "YPhCl2 → YPhCl + Cl", "eV": {"ωB97M-V": 5.41, "PBE0-D3(BJ)": 5.29, "r²SCAN-D4": 5.35, "B2GP-PLYP-D3(BJ)": 5.34, "CCSD(T)": 5.35}, "agreement": "They agree on its sign, and span 0.12 eV (2% of ωB97M-V's).", "of_which_eV": {"zero-point": -0.03, "spin–orbit": -0.04}}, {"dissociative ionisation": "e⁻ + YPhCl2 → YPhCl⁺ + Cl + 2 e⁻", "eV": {"ωB97M-V": 11.18, "PBE0-D3(BJ)": 11.06, "r²SCAN-D4": 11.09, "B2GP-PLYP-D3(BJ)": 11.17, "CCSD(T)": 11.21}, "agreement": "They agree on its sign, and span 0.15 eV (1% of ωB97M-V's).", "of_which_eV": {"zero-point": -0.02, "spin–orbit": -0.04}, "dissociation_energy_of_YPhCl2⁺_into_these_in_ωB97M-V_eV": 3.41}, {"dissociative ionisation": "e⁻ + YPhCl2 → YPhCl + Cl⁺ + 2 e⁻", "eV": {"ωB97M-V": 18.39, "PBE0-D3(BJ)": 18.26, "r²SCAN-D4": 18.38, "B2GP-PLYP-D3(BJ)": 18.23, "CCSD(T)": 18.25}, "agreement": "They agree on its sign, and span 0.16 eV (1% of ωB97M-V's).", "of_which_eV": {"zero-point": -0.03, "spin–orbit": -0.01}, "dissociation_energy_of_YPhCl2⁺_into_these_in_ωB97M-V_eV": 10.62}, {"dissociative attachment": "e⁻ + YPhCl2 → YPhCl⁻ (rearranged) + Cl", "eV": {"ωB97M-V": 4.22, "PBE0-D3(BJ)": 4.22, "r²SCAN-D4": 4.44, "B2GP-PLYP-D3(BJ)": 4.13, "CCSD(T)": 3.98}, "agreement": "They agree on its sign, and span 0.46 eV (11% of ωB97M-V's).", "of_which_eV": {"zero-point": -0.05, "spin–orbit": -0.04}, "dissociation_energy_of_YPhCl2⁻_into_these_in_ωB97M-V_eV": 5.39}, {"dissociative attachment": "e⁻ + YPhCl2 → YPhCl + Cl⁻", "eV": {"ωB97M-V": 1.82, "PBE0-D3(BJ)": 1.77, "r²SCAN-D4": 1.78, "B2GP-PLYP-D3(BJ)": 1.83, "CCSD(T)": 1.82}, "agreement": "They agree on its sign, and span 0.06 eV (3% of ωB97M-V's).", "of_which_eV": {"zero-point": -0.03, "spin–orbit": 0.0}, "dissociation_energy_of_YPhCl2⁻_into_these_in_ωB97M-V_eV": 2.99}, {"ion pair": "e⁻ + YPhCl2 → YPhCl⁺ + Cl⁻ + e⁻", "eV": {"ωB97M-V": 7.59, "PBE0-D3(BJ)": 7.54, "r²SCAN-D4": 7.52, "B2GP-PLYP-D3(BJ)": 7.66, "CCSD(T)": 7.69}, "agreement": "They agree on its sign, and span 0.17 eV (2% of ωB97M-V's).", "of_which_eV": {"zero-point": -0.02, "spin–orbit": 0.0}}]}], "notes": ["In ωB97M-V the lowest dissociative ionisation here is e⁻ + YPhCl2 → YCl2⁺ + Ph + 2 e⁻, at 10.07 eV. It's the lowest in the other methods too.", "In ωB97M-V the lowest dissociative attachment here is e⁻ + YPhCl2 → YPhCl + Cl⁻, at 1.82 eV. It's the lowest in the other methods too."]}, "structures": [{"species": "YPhCl2", "spin": "singlet", "in_ωB97X-D3(BJ)": {"parts": [{"part": "Y", "count": 1, "Hirshfeld_charge_e": 0.79}, {"part": "Ph", "count": 1, "distances_Å": {"Y–C": 2.27}, "Hirshfeld_charge_e": -0.16}, {"part": "Cl", "count": 2, "distances_Å": {"Y–Cl": 2.453}, "Hirshfeld_charge_e": -0.32}], "angles_degrees": {"C–Y–Cl": [118], "Cl–Y–Cl": [124]}, "zero_point_energy_eV": 2.507, "atoms_Å": "Y 0.000 0.000 0.000; C -2.610 0.075 0.446; C -3.982 0.170 0.721; C -4.809 -0.860 0.290; C -4.264 -1.956 -0.398; C -2.897 -2.022 -0.656; C -2.023 -1.000 -0.238; H -2.004 0.941 0.820; H -4.392 1.029 1.259; H -5.884 -0.817 0.487; H -4.922 -2.763 -0.732; H -2.503 -2.889 -1.196; Cl 1.403 -0.710 1.883; Cl 0.800 1.397 -1.851"}}, {"species": "YPhCl2⁺", "spin": "doublet", "⟨S²⟩_in_ωB97M-V": 0.76, "starts_relaxed": {"by the learned potential": 22, "by DFT": 2}, "in_ωB97X-D3(BJ)": {"parts": [{"part": "Y", "count": 1, "Hirshfeld_charge_e": 0.81, "Hirshfeld_spin": 0.02}, {"part": "Ph", "count": 1, "distances_Å": {"Y–C": 2.754}, "Hirshfeld_charge_e": 0.66, "Hirshfeld_spin": 0.98}, {"part": "Cl", "count": 2, "distances_Å": {"Y–Cl": 2.392}, "Hirshfeld_charge_e": -0.23, "Hirshfeld_spin": 0.0}], "angles_degrees": {"C–Y–Cl": [119, 120], "Cl–Y–Cl": [120]}, "zero_point_energy_eV": 2.516, "atoms_Å": "Y 0.000 0.000 0.000; C -1.939 1.319 -1.542; C -2.434 1.357 -0.221; C -2.731 0.157 0.453; C -2.569 -1.090 -0.179; C -2.074 -1.152 -1.499; C -1.779 0.061 -2.102; H -1.687 2.240 -2.079; H -2.563 2.319 0.283; H -3.101 0.195 1.482; H -2.801 -2.015 0.358; H -1.925 -2.113 -2.003; Cl 0.547 -2.070 1.066; Cl 0.849 2.066 0.856"}}, {"species": "YPhCl2⁻", "spin": "doublet", "⟨S²⟩_in_ωB97M-V": 0.75, "starts_relaxed": {"by the learned potential": 22, "by DFT": 3}, "in_ωB97X-D3(BJ)": {"parts": [{"part": "Y", "count": 1, "Hirshfeld_charge_e": 0.24, "Hirshfeld_spin": 0.92}, {"part": "Ph", "count": 1, "distances_Å": {"Y–C": 2.385}, "Hirshfeld_charge_e": -0.46, "Hirshfeld_spin": 0.04}, {"part": "Cl", "count": 2, "distances_Å": {"Y–Cl": 2.513}, "Hirshfeld_charge_e": -0.39, "Hirshfeld_spin": 0.02}], "angles_degrees": {"C–Y–Cl": [107, 108], "Cl–Y–Cl": [118]}, "zero_point_energy_eV": 2.486, "atoms_Å": "Y 0.000 0.000 0.000; C -3.020 1.211 -0.822; C -4.323 1.255 -1.335; C -4.868 0.122 -1.948; C -4.100 -1.042 -2.039; C -2.799 -1.063 -1.520; C -2.212 0.056 -0.891; H -2.623 2.123 -0.354; H -4.914 2.174 -1.260; H -5.886 0.148 -2.353; H -4.516 -1.935 -2.519; H -2.222 -1.993 -1.617; Cl 1.248 -1.816 -1.209; Cl 0.937 2.332 -0.061"}}], "run_times": ["ωB97X-D3(BJ) relaxations of a neutral species, with its vibrations, and its single points in four functionals and with spin–orbit coupling, and its ions at that structure, its Hartree–Fock orbitals and its dipole in small fields, in PySCF, 2 runs (13 to 14 atoms): 838 to 866 s each on 8 vCPUs (AMD EPYC, Intel Xeon).", "CCSD(T) in a quadruple-zeta basis, in PySCF, 12 runs (13 to 14 atoms): 750 to 16,889 s each on 32 vCPUs (AMD EPYC, Intel Xeon).", "search over the ions' shapes, conformers and spins, with the learned potential OrbMol-v2, 4 runs (3 to 14 atoms): 22 to 64 s each on 4 vCPUs (AMD EPYC).", "ωB97X-D3(BJ) relaxations of a cation, with its vibrations, and its single points in four functionals and with spin–orbit coupling, in PySCF, 2 runs (13 to 14 atoms): 675 to 1,815 s each on 8 vCPUs (AMD EPYC).", "ωB97X-D3(BJ) relaxations of an anion, with its vibrations, and its single points in four functionals and with spin–orbit coupling, in PySCF, 2 runs (13 to 14 atoms): 1,299 to 1,888 s each on 8 vCPUs (AMD EPYC, Intel Xeon).", "ωB97X-D3(BJ) relaxations of a neutral species, with its vibrations, and its single points in four functionals and with spin–orbit coupling, and its ions at that structure, its Hartree–Fock orbitals and its dipole in small fields, in PySCF, 3 runs (1 to 11 atoms): 20 to 1,164 s each on 4 vCPUs (AMD EPYC).", "CCSD(T) in a quadruple-zeta basis, in PySCF, 9 runs (3 to 11 atoms): 49 to 572 s each on 8 vCPUs (AMD EPYC).", "ωB97X-D3(BJ) relaxations of a cation, with its vibrations, and its single points in four functionals and with spin–orbit coupling, in PySCF, 3 runs (1 to 11 atoms): 14 to 620 s each on 4 vCPUs (AMD EPYC).", "ωB97X-D3(BJ) relaxations of an anion, with its vibrations, and its single points in four functionals and with spin–orbit coupling, in PySCF, 3 runs (1 to 11 atoms): 13 to 691 s each on 4 vCPUs (AMD EPYC, Intel Xeon).", "search over shapes, conformers and spins, with the learned potential OrbMol-v2 (13 atoms): 34 s on 4 vCPUs (AMD EPYC).", "CCSD(T) in a quadruple-zeta basis, in PySCF, 3 runs (1 atoms): 6 to 10 s each on 4 vCPUs (AMD EPYC)."]}